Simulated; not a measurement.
{"step": "CH3NCH2* → CH3NCH* + H*", "face": "RuAl(110)", "about": "Part of a network of reactions for the thermal atomic layer deposition of RuAl on itself. The slab was cut from the crystal at rev-vdW-DF2's lattice (a = 2.993 Å), and is 6.3 Å thick, with its lowest 50% of atoms held and Al and Ru outermost. In rev-vdW-DF2 its surface energy is 42% above that of the lowest face that was tried, (100), at chemical potentials midway between those of the film's equilibria with its two neighbouring solids. In rev-vdW-DF2's tests of this slab with Cl, CO and an adatom, a finer k-mesh than the energies' moved an energy of adsorption by up to 0.007 eV (0.4%), a wider cell (where the site was the same) by 0.01 eV (0.6%), and more held layers by 0.05 eV (2.7%), where the percentages are of those energies' mean size. The clean slab has no moment in rev-vdW-DF2, but r²SCAN+rVV10 has a magnetic state that is 1 meV an atom lower, which isn't used.", "method": "Plane-wave PAW DFT in our DFT code. rev-vdW-DF2 made the structures and vibrations, from starts that learned potentials proposed, and r²SCAN+rVV10, optB88-vdW and RPBE are single points on those structures. optB88-vdW is close kin to rev-vdW-DF2, so their agreement shows little, and RPBE has no dispersion, so it binds large fragments too weakly. A star marks what is adsorbed. Each fragment is alone in its cell on a clean face, where a film that grows is crowded and rough. Energies are electronic, with no zero-point energy unless they say so. The slab is Al32Ru32, with its lowest 32 atoms held, in a cell of 1.01 nm² by 22.5 Å, with a dipole correction. Its k-mesh is 2×2 shifted for structures and 3×3 for energies, which are extrapolated from a Gaussian smearing of 0.2 eV. Each energy had a search for lower electronic states. rev-vdW-DF2's also tested for a magnet, and the other methods have spin only where it found one. Wavenumbers are with the slab held still, so by the reduced mass the stretch of a bond to one of its atoms is too low, by up to about half where that atom is much the lighter. Reactants and products are each at their lowest found, and apart, from runs that aren't among those timed here. Free molecules and solids were relaxed in rev-vdW-DF2 too, in cells and meshes of their own, and each method has one cutoff for them and the slab. Atoms count as bonded within 1.22 times the sum of their covalent radii plus 0.1 Å, and hollows of different stacking aren't told apart.", "search": "The learned potential PET-MAD began 18 scans and 40 guesses with the bonds half made, and refined the lowest, which it also tried at 24 other places. Another learned potential climbed from 32 copies of the lowest tops. DFT tried 1 of the lowest paths, and a lower one may exist. Moves between sites and conformers are taken to be faster than the step. One calculator jumped between all these structures, which is the likely cause of any warning on its trajectory's energy.", "known_errors": ["Against 15 barriers of small molecules on Ru, Rh, Ir and NiAl, derived from measurements (three are those of functionals that match molecular beams, one of them RPBE), the mean absolute error was 0.41 eV (46% of the mean size) in rev-vdW-DF2, 0.50 (55%) in r²SCAN+rVV10, 0.35 (39%) in optB88-vdW and 0.16 (18%) in RPBE. On average rev-vdW-DF2 put the 7 from the gas 0.56 eV (77%) too low, the 5 splittings on the surface 0.29 eV (31%) too low and the 3 recombinations 0.28 eV (22%) too high. In rev-vdW-DF2, 29 differences between them of over 0.2 eV (0.87 on average) were 58% off, and 86% had the right sign. So rev-vdW-DF2 missed our pass mark (0.2 eV and 25%, with differences under 50% off and 85% right in sign). RPBE met it. Trends between faces are barely tested. No measured case had a halogen, a precursor or a large ligand, or was on Mo or a silicide.", "A random 162 steps were searched again on PET-MAD alone, about three times as hard and from another seed. In rev-vdW-DF2 its top was over 0.1 eV lower (about 14% of a typical barrier) in 24, and that much higher in 11. Only 10 of the lower ones were converged saddles that lead to the products, and those were at most 0.5 eV lower.", "As a test of the program alone, VASP made r²SCAN+rVV10 single points on the same structures for 1099 steps of smaller fragments without spin. Its barriers differed from our DFT code's by a mean 0.004 eV (0.6% of their mean size), and by at most 0.03."], "outcome": "The top is a saddle that was converged on DFT's forces, with a negative curvature along its mode. DFT relaxations from its two sides gave the structures before and after it. Those could stop at 0.05 eV/Å, so either may be a shelf and no true minimum.", "top_above_the_reactants_eV": {"rev-vdW-DF2": 0.01, "r²SCAN+rVV10": 0.01, "optB88-vdW": 0.03, "RPBE": 0.02, "range": "0.02 eV, of values near zero (0.02 eV without RPBE)"}, "top_above_the_free_molecule_eV": {"rev-vdW-DF2": -1.89, "r²SCAN+rVV10": -2.14, "optB88-vdW": -1.77, "RPBE": -0.83, "range": "1.31 eV, 79% of their mean size (0.37 eV without RPBE)", "signs": "agree"}, "reaction_energy_eV": {"rev-vdW-DF2": -0.57, "r²SCAN+rVV10": -0.67, "optB88-vdW": -0.56, "RPBE": -0.56, "range": "0.11 eV, 19% of their mean size (0.11 eV without RPBE)", "signs": "agree"}, "rates": {"about": "By transition-state theory, at kT/h over the highest in free energy of the top and the two sides, with no tunnelling, diffusion or count of equivalent paths. Where two fragments meet, a constant is per site, and is to be multiplied by both coverages. The adsorbate's atoms vibrate harmonically on a rigid slab, with imaginary modes and those under 50 cm⁻¹ raised to that, which understates the entropy of what is loosely bound.", "°C": [200, 300, 400], "forward": "In every method its free energy only falls, so it's at the theory's ceiling of kT/h, about 1e13 per s.", "backward": {"rev-vdW-DF2_zero_point_change_to_the_top_eV": 0.01, "rev-vdW-DF2_prefactor_over_the_top_at_300_°C_per_s": "6.3e+12", "log10_rate_constant_per_s": {"rev-vdW-DF2": [6.0, 7.2, 8.1], "r²SCAN+rVV10": [4.9, 6.4, 7.4], "optB88-vdW": [6.1, 7.3, 8.2], "RPBE": [6.1, 7.3, 8.2], "range": [1.2, 0.9, 0.8], "range_without_RPBE": [1.2, 0.9, 0.8]}}, "from_the_gas": {"about": "Of an ideal gas that is trapped at every collision, and then either leaves or takes this step, on 15 sites a nm².", "collisions_per_site_and_s_at_10_Pa": [12000.0, 11000.0, 10000.0], "log10_chance_per_collision": {"rev-vdW-DF2": [0.0, 0.0, 0.0], "r²SCAN+rVV10": [0.0, 0.0, 0.0], "optB88-vdW": [0.0, 0.0, 0.0], "RPBE": [0.0, 0.0, 0.0], "range": [0.0, 0.0, 0.0], "range_without_RPBE": [0.0, 0.0, 0.0]}}}, "in_rev-vdW-DF2": {"apart": {"CH3NCH2*": "C to 2 Ru; H to 1 Ru; N to 1 Al and 1 Ru", "CH3NCH*": "C to 2 Ru; N to 1 Al and 1 Ru", "H*": "H to 2 Ru"}, "along_the_path": {"before": {"eV_against_the_top_on_the_structures_mesh": -0.02, "parting_C1–H3_Å": 1.24, "bonded": "C to 2 Ru; H to 1 Ru; N to 1 Al and 1 Ru"}, "top": {"eV_against_the_top_on_the_structures_mesh": 0.0, "parting_C1–H3_Å": 1.42, "bonded": "C to 2 Ru; H to 1 Ru; N to 1 Al and 1 Ru"}, "after": {"eV_against_the_top_on_the_structures_mesh": -0.62, "parting_C1–H3_Å": 2.88, "bonded": "C to 2 Ru; H to 2 Ru; N to 1 Al and 1 Ru"}}, "at_the_top": {"bonds_to_the_slab_Å": {"C1–Ru(s)": [2.09, 2.18], "H3–Ru(s)": [1.7], "N4–Al(s)": [1.96], "N4–Ru(s)": [2.21]}, "own_bonds_Å": {"C1–H2": 1.1, "C1–N4": 1.39, "N4–C5": 1.47, "C5–H6": 1.1, "C5–H7": 1.1, "C5–H8": 1.1}, "bader_charge_e": -0.79, "bader_charges_e": {"C1": 0.12, "H2": 0.05, "H3": -0.04, "N4": -1.29, "C5": 0.32, "H6": 0.02, "H7": 0.02, "H8": 0.01}, "work_function_eV": {"clean": 4.91, "with_it": 4.32}, "d_band_centre_of_the_bonded_atoms_when_clean_eV": -0.83, "largest_move_of_a_slab_atom_Å": 0.19, "wavenumbers_cm-1": "558i 131 171 204 264 290 355 412 644 663 918 982 1089 1105 1232 1249 1393 1424 1435 1762 2912 2968 2980 2995", "structure_Å": "C1 0.00 0.00 1.65; H2 -0.45 0.48 2.53; H3 -0.61 -1.28 1.70; N4 1.38 -0.09 1.66; C5 2.12 0.28 2.88; H6 1.72 1.21 3.31; H7 2.04 -0.54 3.61; H8 3.18 0.42 2.63; Ru(s) 0.74 1.35 0.11; Ru(s) -0.96 -0.97 0.07; Al(s) 1.83 -1.13 0.07"}}, "notes": ["No barrier was sought between the gas and its adsorbed state."], "run_times": ["a search for a fragment's poses with the learned potential PET-MAD (72 atoms): 390 s on 16 vCPUs (AMD EPYC).", "a search for a step's saddles with the learned potential PET-MAD (72 atoms): 299 s on 16 vCPUs (Intel Xeon).", "rev-vdW-DF2 search for a saddle and its ends in our DFT code, with the learned potential PET-MAD choosing the steps (72 atoms): 189 s on 16 vCPUs (AMD EPYC).", "rev-vdW-DF2 relaxation of a slab in our DFT code (64 atoms): 22 s on 16 vCPUs (AMD EPYC).", "rev-vdW-DF2 single point on a slab in our DFT code, with a search for lower electronic states, 3 runs (64 to 72 atoms): 40 to 566 s each on 16 vCPUs (Intel Xeon).", "r²SCAN+rVV10 single point on a slab in our DFT code, with a search for lower electronic states, 2 runs (64 to 72 atoms): 60 to 93 s each on 16 vCPUs (AMD EPYC).", "optB88-vdW single point on a slab in our DFT code, with a search for lower electronic states, 2 runs (64 to 72 atoms): 61 to 264 s each on 16 vCPUs (Intel Xeon).", "RPBE single point on a slab in our DFT code, with a search for lower electronic states, 2 runs (64 to 72 atoms): 22 to 43 s each on 16 vCPUs (Intel Xeon).", "searches for saddles and their ends with a learned potential, and not DFT (72 atoms): 20 s on one shared H100.", "rev-vdW-DF2 force constants of an adsorbate by finite differences in our DFT code, 2 runs (72 atoms): 230 to 408 s each on 16 vCPUs (AMD EPYC, Intel Xeon)."]}